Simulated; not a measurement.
{"formula": "ZnO", "space_group": "P6_3mc", "property": "refractive index and optical absorption", "method": {"name": "r²SCAN by independent particles, moved to HSE06's gap, without excitons, local fields, phonons or spin–orbit coupling", "program": "dft", "known_error": "In our tests on 54 crystals with direct gaps over 1.2 eV, it missed the refractive index measured below the gap by 3% on average, while Abbe numbers were about a quarter too high, and absorption near the edge was often only half the measured."}, "notes": ["The onsets share the error of HSE06's gap. In our tests on 31 oxides and halides of Zn, Cd, Ga, In, Ge, Sn or Sb, HSE06's gap was nearly always narrower than the measured one, by 0.55 eV on average.", "The remaining notes are on the crystal's structure and ground state.", "A crystal with this formula and space group has been made, but this one began from another, predicted structure, and needn't have the same arrangement of atoms.", "The gap of an oxide of Zn, Cd, In or tetravalent Sn in r²SCAN is often half the real one."], "caution": "Some of these results are doubtful; see the notes after them.", "values": {"refractive_index_at_long_wavelengths": 1.96, "electronic_permittivity": 3.83, "refractive_index_at_589_nm": 2.08, "birefringence_at_long_wavelengths": 0.003, "birefringence_at_589_nm": 0.0, "abbe_number": null, "onset_of_direct_absorption_at_1_per_μm_eV": 2.45, "onset_above_band_gap_eV": 0.01, "onset_of_direct_absorption_at_10_per_μm_eV": 3.09, "direct_absorption_at_589_nm_per_μm": 0, "efficiency_of_an_ideal_solar_cell_0.5_μm_thick_by_direct_absorption_percent": 13.3}, "measured": ["Measured on ZnO (2H, P63mc): electronic permittivity 3.72.", "Measured on ZnO (wurtzite, P63mc): electronic permittivity 3.7 (298 K).", "Measured on ZnO (wurtzite, P63mc): electronic permittivity 3.72 (low temperature).", "Measured on ZnO (wurtzite, P63mc): refractive index 2.029 (300 K, one of two principal indices).", "Measured on ZnO (hexagonal, P63mc): refractive index 2.02 (anisotropic).", "Measured on ZnO (phase not stated): refractive index 1.99 (powder, pigment, direction-averaged).", "Measured on ZnO (zincite, P63mc): size of the birefringence 0.016 (at 589 nm, natural crystal, 99.63% ZnO).", "Measured on ZnO (hexagonal, P63mc): size of the birefringence 0.016 (at 589 nm)."], "structure": {"cell": {"a": 3.224, "c": 15.732}, "sites": [["Zn", "2a", 0, 0, 0], ["Zn", "2b", "1/3", "2/3", 0.1665], ["Zn", "2b", "1/3", "2/3", 0.8333], ["O", "2a", 0, 0, 0.1252], ["O", "2b", "1/3", "2/3", 0.292], ["O", "2b", "1/3", "2/3", 0.9588]], "relaxed_in": "r²SCAN", "starting_structure": "a calculated one from the Open Quantum Materials Database"}, "ground_state": {"method": "r²SCAN", "program": "dft", "energy_above_hull_meV_per_atom": 6, "magnetic_order": "none"}, "notes_on_the_results": {"notes": ["Every transition is moved up by 1.28 eV, which makes the least direct gap 2.44 eV, as in HSE06. That is also its band gap.", "The transition across r²SCAN's least direct gap, at Γ, is allowed: its Kane energy 2|p|²/m is 4.80 eV, as a mean over polarisations (4.7 across c and 4.9 along c). That is summed over the 3 transitions within about 0.03 eV of the lowest.", "The polarisations' onsets lie close together: their spread, from where one reaches 1 per μm to where all do, is 0.03 eV.", "The index rises by 0.2215 from 656 to 486 nm, for an Abbe number of 4.9, which doesn't count, since the crystal absorbs at or near those wavelengths.", "Sunlight (AM1.5G) offers 6.9 mA/cm² above the band gap of 2.44 eV, of which a film 500 nm thick on a mirror, with no reflection at its front, absorbs 6.8. With only the radiative loss of a perfect absorber with that gap, a film's efficiency would be 13.3%. That is as uncertain as the absorption near the edge.", "The shift exceeds the gap that it corrects, so the strength of the absorption near the edge is uncertain.", "The remaining notes are on the crystal's structure and ground state.", "The crystal lies 6 meV per atom above another structure of this formula, a measured one (COD 2300450) in space group P6_3mc too but with its atoms arranged differently."]}, "run_times": {"this_property": ["HSE06 single point (12 atoms, 162 k-points): 12 s on 16 vCPUs (AMD EPYC).", "r²SCAN single point with independent-particle optics, 2 runs (12 atoms, 162 k-points): 13 s (1 k-point for the optics, 16 empty bands) and 3.4 min (33 empty bands) on 4 vCPUs (Intel Xeon).", "Together these used 18 vCPU-minutes."]}}